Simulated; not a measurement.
{"formula": "Ba2GaGeN", "space_group": "P2_1/m", "property": "Raman spectrum", "method": {"name": "harmonic modes at Γ, from force constants by displacements in r²SCAN+rVV10, and Raman tensors by perturbation theory in r²SCAN, with Placzek's formula for a powder's areas at 532 nm and 300 K, off resonance", "program": "The DFT code, with our own scripts for the modes, their symmetries and their areas", "known_error": "In our tests on 40 insulators, half of 110 measured Raman lines were met within 1.4%, and nine in ten within 7%."}, "notes": ["Strongest means of largest area. Widths aren't calculated, and a narrow line may stand taller.", "Only a few kinds of bond are examined in naming a mode's motion, so it may also stretch others.", "The k-points can move a metal's low modes far: in our tests a denser mesh raised one by half in one metal, and made a large imaginary one real in another."], "caution": "Some of these results are doubtful; see the notes after them.", "structure": {"cell": {"a": 7.246, "b": 4.184, "c": 9.265, "beta": 108.86}, "sites": [["Ba", "2e", 0.1887, 0.25, 0.3819], ["Ba", "2e", 0.2033, 0.25, 0.9609], ["Ga", "2e", 0.5398, 0.25, 0.754], ["Ge", "2e", 0.6575, 0.25, 0.297], ["N", "2e", 0.8146, 0.25, 0.8281]], "relaxed_in": "r²SCAN+rVV10", "starting_structure": "a measured one from the Crystallography Open Database"}, "values": {"lines_allowed_by_symmetry": 15, "strongest_line_cm-1": null, "strongest_line_percent_of_area": null, "strongest_line_efficiency_1e-9_per_cm_per_sr": null, "total_efficiency_1e-9_per_cm_per_sr": null, "lines": [{"frequency_cm-1": 57, "symmetry": "Ag", "area_percent_of_strongest": null, "kinetic_energy_and_motion": "Ba 62%, Ga 24%"}, {"frequency_cm-1": 60, "symmetry": "Bg", "area_percent_of_strongest": null, "kinetic_energy_and_motion": "Ba 81%"}, {"frequency_cm-1": 73, "symmetry": "Bg", "area_percent_of_strongest": null, "kinetic_energy_and_motion": "Ba 86%"}, {"frequency_cm-1": 76, "symmetry": "Ag", "area_percent_of_strongest": null, "kinetic_energy_and_motion": "Ba 61%, Ge 37%"}, {"frequency_cm-1": 79, "symmetry": "Ag", "area_percent_of_strongest": null, "kinetic_energy_and_motion": "Ba 62%, Ge 19%, Ga 16%"}, {"frequency_cm-1": 95, "symmetry": "Bg", "area_percent_of_strongest": null, "kinetic_energy_and_motion": "Ge 41%, Ba 31%, Ga 27%"}, {"frequency_cm-1": 98, "symmetry": "Ag", "area_percent_of_strongest": null, "kinetic_energy_and_motion": "Ba 50%, Ge 47%"}, {"frequency_cm-1": 116, "symmetry": "Ag", "area_percent_of_strongest": null, "kinetic_energy_and_motion": "Ba 79%"}, {"frequency_cm-1": 126, "symmetry": "Ag", "area_percent_of_strongest": null, "kinetic_energy_and_motion": "Ba 43%, Ga 28%, Ge 27%"}, {"frequency_cm-1": 145, "symmetry": "Ag", "area_percent_of_strongest": null, "kinetic_energy_and_motion": "Ga 53%, Ba 41%"}, {"frequency_cm-1": 211, "symmetry": "Bg", "area_percent_of_strongest": null, "kinetic_energy_and_motion": "Ge 40%, N 29%, Ga 29%; stretches Ga–Ge"}, {"frequency_cm-1": 222, "symmetry": "Ag", "area_percent_of_strongest": null, "kinetic_energy_and_motion": "Ga 53%, Ge 36%; shifts GaN groups"}, {"frequency_cm-1": 246, "symmetry": "Bg", "area_percent_of_strongest": null, "kinetic_energy_and_motion": "N 68%, Ga 23%; turns GaN groups"}, {"frequency_cm-1": 257, "symmetry": "Ag", "area_percent_of_strongest": null, "kinetic_energy_and_motion": "N 90%; turns GaN groups"}, {"frequency_cm-1": 597, "symmetry": "Ag", "area_percent_of_strongest": null, "kinetic_energy_and_motion": "N 88%; stretches Ga–N"}], "optical_modes_by_where_symmetry_allows_them": {"Raman": "10Ag + 5Bg", "infrared": "4Au + 8Bu"}, "mean_electronic_permittivity": null}, "ground_state": {"method": "r²SCAN+rVV10", "program": "dft", "energy_above_hull_meV_per_atom": 0, "magnetic_order": "none"}, "notes_on_the_results": {"notes": ["In r²SCAN+rVV10 the crystal has almost no gap, so any laser would be in resonance.", "In r²SCAN+rVV10 the least direct gap is only 0.48 eV, under our limit of 0.7 eV, below which a response of third order depends strongly on the gap, and may not be converged. So the lines' areas, the permittivity and any longitudinal frequency are unsettled, and nothing that rests on them counts as a value.", "By the unsettled areas, the line of largest area, at 126 cm⁻¹ and of symmetry Ag, has an efficiency of 23734 × 10⁻⁹ per cm and steradian, and 27% of the area of all the lines. Together, they have 88518 × 10⁻⁹ per cm and steradian.", "In the vibration at 126 cm⁻¹, with the largest move of an atom taken as 0.1 Å, the first-order changes of length include +0.03 Å for Ga–Ge (2.49 Å long), 0.00 to +0.09 Å for Ba–N (2.68 to 2.89 Å long, and changing most at 2.68) and −0.11 to +0.09 Å for Ba–Ge (3.51 to 3.73 Å long, and changing most at 3.56).", "For the three strongest lines by the unsettled areas, the sites with at least 15% of the kinetic energy are: Ba2 (36%), Ga (28%) and Ge (27%) in the Ag line at 126 cm⁻¹; Ba2 (76%) in the Bg line at 73 cm⁻¹; Ga (53%) and Ge (36%) in the Ag line at 222 cm⁻¹. An element's sites are numbered in the structure's order.", "With a least direct gap of only 0.48 eV in r²SCAN+rVV10, the Raman strengths are rough, and in our test a gap of 1.2 eV gave ZnO the wrong strongest line. They grow fast as a gap narrows, so any error in the gap shows in them, and a laser of 2.33 eV that is near the real gap, or above it, gives other strengths, by resonance.", "A separate calculation of its harmonic spectrum, by frozen waves, found no imaginary mode at its own wavevectors.", "The remaining notes are on the crystal's structure and ground state.", "In r²SCAN+rVV10, a gap as narrow as this crystal's is often half the real one, or less."]}, "run_times": {"this_property": ["r²SCAN+rVV10 finite-difference Γ-point phonons with their ground state (10 atoms, 336 k-points): 11 min on 16 vCPUs (Intel Xeon).", "r²SCAN DFPT Raman tensors and χ⁽²⁾ with their ground state (10 atoms, 72 k-points, 480-point k-mesh for the density and further k-points of its own for the field's response): 39 min on 16 vCPUs (AMD EPYC).", "Together these used 13 vCPU-hours."]}}